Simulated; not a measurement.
{"formula": "C10H10Br4Cl2CuN2", "space_group": "C2/c", "property": "electric field gradients and quadrupole couplings", "method": {"name": "r²SCAN+rVV10", "program": "dft", "known_error": "In our tests on 74 crystals, none a known magnet or with a U, 83 quadrupole couplings lay typically 10% from the measured ones, but small ones can be far off, and in four salts with nearly degenerate d orbitals Fe's Mössbauer splittings were mostly 1.6 to 3 times too large."}, "notes": ["The gradients are for atoms at rest. Vzz is the tensor's principal value of largest size. A coupling is the size of eQVzz/h, for the isotope's tabulated quadrupole moment Q (Stone, IAEA, INDC(NDS)-0833, 2021). A site's number counts its element's sites in the structure's order.", "The gradients are those of the magnetic state, whose order, uneven filling of the orbitals or slight distortion can give a site a gradient or an asymmetry that the structure's symmetry forbids. Where it makes a site's atoms differ, the largest is given. An NQR line leaves out the hyperfine field of that order, which would split it.", "Our tests had no ²H, and no ¹⁴N in a molecule. Where water or a CH₃, NH₃ or NH₄ group turns, a measured coupling is an average, and can be far smaller.", "The remaining notes are on the crystal's structure and ground state.", "r²SCAN binds monovalent Cu in halides too weakly against divalent Cu and the metal, by 0.3 to 0.5 eV for each Cu atom in our tests against measurement. So it makes the real CuCl, CuBr and CuI unstable, and halides with less Cu too stable.", "Without a U, the gap in r²SCAN+rVV10 of a compound with moments on an open d shell can be several times too narrow.", "r²SCAN+rVV10 can choose the wrong magnetic order, or give one to a crystal that really has none."], "structure": {"cell": {"a": 16.899, "b": 7.437, "c": 13.594, "beta": 99.36}, "sites": [["N", "8f", 0.101, 0.2012, 0.1141], ["H", "8f", 0.0131, 0.2269, 0.9897], ["H", "8f", 0.063, 0.2552, 0.1579], ["H", "8f", 0.0996, 0.0854, 0.877], ["H", "8f", 0.1904, 0.1748, 0.236], ["H", "8f", 0.2143, 0.467, 0.8662], ["Cu", "4e", 0, 0.5542, 0.25], ["C", "8f", 0.0734, 0.1798, 0.0165], ["C", "8f", 0.1213, 0.1013, 0.9559], ["C", "8f", 0.1747, 0.1505, 0.1568], ["C", "8f", 0.1983, 0.0475, 0.9988], ["C", "8f", 0.2258, 0.0728, 0.1], ["Br", "8f", 0.0812, 0.3401, 0.3523], ["Br", "8f", 0.0978, 0.255, 0.6986], ["Cl", "8f", 0.2389, 0.4524, 0.5738]], "relaxed_in": "r²SCAN+rVV10", "starting_structure": "a measured one from the Crystallography Open Database"}, "values": {"sites": {"N": {"Vzz_1e21_V_per_m2": 1.92, "asymmetry": 0.76, "isotope": "14N", "quadrupole_coupling_size_MHz": 0.947, "highest_NQR_line_MHz": 0.89}, "H1": {"Vzz_1e21_V_per_m2": 2.69, "asymmetry": 0.06, "isotope": "2H", "quadrupole_coupling_size_MHz": 0.186, "highest_NQR_line_MHz": 0.142}, "H2": {"Vzz_1e21_V_per_m2": 2.99, "asymmetry": 0.12, "isotope": "2H", "quadrupole_coupling_size_MHz": 0.207, "highest_NQR_line_MHz": 0.162}, "H3": {"Vzz_1e21_V_per_m2": 2.75, "asymmetry": 0.07, "isotope": "2H", "quadrupole_coupling_size_MHz": 0.19, "highest_NQR_line_MHz": 0.146}, "H4": {"Vzz_1e21_V_per_m2": 2.76, "asymmetry": 0.07, "isotope": "2H", "quadrupole_coupling_size_MHz": 0.191, "highest_NQR_line_MHz": 0.146}, "H5": {"Vzz_1e21_V_per_m2": 2.71, "asymmetry": 0.06, "isotope": "2H", "quadrupole_coupling_size_MHz": 0.188, "highest_NQR_line_MHz": 0.144}, "Cu": {"Vzz_1e21_V_per_m2": -15.3, "asymmetry": 0.01, "Vzz_axis": "at 59° to its shortest bond (to Br)", "isotope": "63Cu", "quadrupole_coupling_size_MHz": 81.2, "highest_NQR_line_MHz": 40.6}, "C1": {"Vzz_1e21_V_per_m2": -3.5, "asymmetry": 0.77}, "C2": {"Vzz_1e21_V_per_m2": 2.95, "asymmetry": 0.43}, "C3": {"Vzz_1e21_V_per_m2": -3.5, "asymmetry": 0.8}, "C4": {"Vzz_1e21_V_per_m2": -3.89, "asymmetry": 0.13}, "C5": {"Vzz_1e21_V_per_m2": 2.85, "asymmetry": 0.43}, "Br1": {"Vzz_1e21_V_per_m2": 23.8, "asymmetry": 0.29, "isotope": "79Br", "quadrupole_coupling_size_MHz": 177, "highest_NQR_line_MHz": 89.9}, "Br2": {"Vzz_1e21_V_per_m2": 25.4, "asymmetry": 0.24, "isotope": "79Br", "quadrupole_coupling_size_MHz": 189, "highest_NQR_line_MHz": 95.6}, "Cl": {"Vzz_1e21_V_per_m2": 35.9, "asymmetry": 0.24, "isotope": "35Cl", "quadrupole_coupling_size_MHz": 70.9, "highest_NQR_line_MHz": 35.8}}}, "ground_state": {"method": "r²SCAN+rVV10", "program": "dft", "energy_above_hull_meV_per_atom": 201, "magnetic_order": "antiferromagnetic"}, "notes_on_the_results": {"notes": ["By Löwdin's projections, Cu's d orbitals hold 9.48 electrons, and dxy + dx²−y² − (dxz + dyz)/2 − dz² is −0.47, with z along the axis of Vzz. These counts move charge from anions to cations, so they compare only between sites with like neighbours, and to about 0.03 electron. A positive imbalance makes Vzz more positive, but uneven p orbitals, which aren't counted, often outweigh it.", "The remaining notes are on the crystal's structure and ground state.", "Its volume ends 5% smaller than in the measured structure from which it began. The calculation leaves out thermal and zero-point expansion."]}, "run_times": {"this_property": ["r²SCAN+rVV10 single point with electric field gradients (58 atoms, 60 k-points, spin-polarised): 1.8 min on 16 vCPUs (AMD EPYC).", "r²SCAN+rVV10 single point (58 atoms, 60 k-points, spin-polarised): 4.4 min on 16 vCPUs (Intel Xeon).", "Together these used 98 vCPU-minutes."]}}